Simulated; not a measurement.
{"formula": "AlNbO4", "space_group": "C2/m", "property": "point defect", "of": {"defect": "N on O's site", "site": ["O", "4i", 0.3575, 0, 0.2964]}, "method": {"name": "HSE06 supercell at one k-point, with the atoms held where r²SCAN left them after a search in PBEsol, and corrected for its size", "program": "VASP 6.6.1, with our DFT code for the band gap and the permittivities, and pydefect 0.10.1 for the correction", "known_error": "Only two deep acceptors' levels were checked, which were 0.06 and 0.13 eV deeper than measured."}, "notes": ["Each charge's spin was chosen in PBEsol, at a k-point that splits degenerate levels, so a higher one may be the true one. Only the nearest neighbours are listed, so longer bonds may be left out.", "In such a compound of Nb, HSE06's gap may be too wide as well as too narrow, and the levels' depths err with it.", "The remaining notes are on the crystal's structure and ground state.", "In a wide-gap oxide of Ti, V, Nb, Ta, Mo or W, the gap in r²SCAN is typically 0 to 15% below the measured edge of absorption, by our tests."], "values": {"host_band_gap_eV": 5.12, "stable_charges": [1, 0, -1], "transition_levels": [{"charges": "+1/0", "above_valence_band_eV": 1.07, "below_conduction_band_eV": 4.04}, {"charges": "0/-1", "above_valence_band_eV": 2.22, "below_conduction_band_eV": 2.9}]}, "structure": {"cell": {"a": 12.135, "b": 3.766, "c": 6.482, "beta": 107.77}, "sites": [["Al", "4i", 0.2021, 0, 0.3235], ["Nb", "4i", 0.1047, 0, 0.7369], ["O", "4i", 0.0572, 0, 0.3624], ["O", "4i", 0.1409, 0, 0.0265], ["O", "4i", 0.2631, 0, 0.6418], ["O", "4i", 0.3575, 0, 0.2964]], "relaxed_in": "r²SCAN", "starting_structure": "a calculated one from the Materials Project"}, "ground_state": {"method": "r²SCAN", "program": "our DFT code", "energy_above_hull_meV_per_atom": 0, "magnetic_order": "none"}, "notes_on_the_results": {"notes": ["Charges from +1 to −1 were calculated, in a supercell of 96 atoms whose images lie 9.9 Å apart. There, at one mean-value k-point, away from Γ, VASP relaxed nine defect structures with PBEsol, and then, with r²SCAN, the best at each charge that the defect held. A relaxation stops, often at its first step in the second functional, once it is predicted to gain under 4 meV more in the first or 8 meV in the second, and that gain is counted. One that runs out of steps may have up to 50 meV left. The size correction (after Kumagai and Oba) uses a static permittivity of 9.6 to 15.5 by axis. Of three sites it is on the one that is lowest at a charge of −1, by 0.47 and 0.66 eV in PBEsol. Its other charges were started only there, and on another site its levels may differ. Of the four sites that O has, only three were calculated.", "VASP then ran HSE06 on three of the defect's structures and on the perfect cell, with the atoms held. Those are the states that were stable in r²SCAN or might become so, and the hybrid hasn't tested any other charge. The valence-band top is the perfect cell's highest level, moved by r²SCAN's step from its k-point to the true top, and the gap of 5.1 eV is HSE06's by our DFT code.", "As the Fermi level rises through the gap, the defect's charge goes from +1 to 0, then −1. (+1/0) lies 1.07 eV above the valence-band top and 4.04 eV below the conduction-band bottom. (0/−1) lies 2.22 eV above the valence-band top and 2.90 eV below the conduction-band bottom.", "Counting from the valence-band top, the study from r²SCAN's energies, in the same gap, has (+1/0) at 1.16 eV; (0/−1) at 2.27 eV.", "At a charge of −1, it has 2 Nb at 1.91 Å and 1 Al at 1.95 Å, where O had 1 Al at 1.95 Å and 2 Nb at 1.97 Å. At a charge of 0, with one unpaired electron and 62% of the atoms' spin on one N, it has 1 Al at 1.98 Å and 2 Nb at 2.01 Å, where O had 1 Al at 1.95 Å and 2 Nb at 1.97 Å. At a charge of +1, with two unpaired electrons and 61% of the atoms' spin on one N, it has 2 Nb at 2.07 Å and 1 Al at 2.19 Å, where O had 1 Al at 1.95 Å and 2 Nb at 1.97 Å."]}, "run_times": {"this_property": ["Our DFT code, r²SCAN single point (12 atoms, 72 k-points): 6 s on 4 vCPUs (AMD EPYC).", "Our DFT code, HSE06 single point with band energies (12 atoms, 36 k-points, bands at 6 k-points): 28 s on 16 vCPUs (AMD EPYC).", "Our DFT code, r²SCAN single point with band energies (12 atoms, 128 k-points, bands at 4 k-points): 8 s on 4 vCPUs (AMD EPYC).", "Our DFT code, r²SCAN DFPT Γ-point phonons, permittivity and Born charges with their ground state (12 atoms, 72 k-points, further k-points of its own for the field's response): 14 s on 16 vCPUs (AMD EPYC).", "pydefect, finite-size charge corrections, 11 runs: 2 to 3 s each on 4 vCPUs (Intel Xeon), summing to 25 s.", "Its runs, timed or not, include those on the perfect crystal, and the semilocal search for the defect's structures."]}}